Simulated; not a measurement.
{"formula": "In2Bi3", "space_group": "P1", "property": "band gap", "method": {"name": "HSE06, without phonons or spin–orbit coupling, but for the values that name the coupling", "program": "dft", "known_error": "In our tests HSE06 closed several narrow gaps, of up to 0.3 eV, and an optical one of 0.75 eV. A zero can also be false where the real crystal has a lower symmetry."}, "structure": {"cell": {"a": 7.029, "b": 6.887, "c": 8.133, "alpha": 103.12, "beta": 103.87, "gamma": 116.83}, "sites": [["In", "1a", 0, 0, 0], ["In", "1a", 0.0287, 0.893, 0.4917], ["In", "1a", 0.1758, 0.5415, 0.7837], ["In", "1a", 0.6429, 0.1463, 0.2775], ["Bi", "1a", 0.1789, 0.7069, 0.2005], ["Bi", "1a", 0.1778, 0.3627, 0.3904], ["Bi", "1a", 0.4259, 0.113, 0.8863], ["Bi", "1a", 0.6092, 0.6437, 0.0788], ["Bi", "1a", 0.702, 0.5184, 0.6037], ["Bi", "1a", 0.7394, 0.0564, 0.6757]], "relaxed_in": "r²SCAN+rVV10", "starting_structure": "a calculated one from the Alexandria database"}, "values": {"band_gap_eV": 0.0, "band_gap_with_spin_orbit_eV": 0.0}, "ground_state": {"method": "r²SCAN+rVV10", "program": "dft", "energy_above_hull_meV_per_atom": 114, "band_gap_eV": 0.0, "band_gap_with_spin_orbit_eV": 0.0, "magnetic_order": "none"}, "notes_on_the_results": {"notes": ["When HSE06 is made self-consistent with spin–orbit coupling, there is still no gap.", "The remaining notes are on the crystal's structure and ground state.", "The crystal's structure is within 0.1 Å of space group Cc."]}, "run_times": {"this_property": ["HSE06 single point with band energies (10 atoms, 48 k-points, bands at 9 k-points): 62 s on 32 vCPUs (Intel Xeon).", "r²SCAN+SOC single point with band energies (10 atoms, 100 k-points, with a search for the band edges over many further k-points): 52 s on 16 vCPUs (AMD EPYC).", "HSE06+SOC single point with band energies (10 atoms, 48 k-points, bands at 3 k-points): 13 min on 32 vCPUs (Intel Xeon).", "r²SCAN single point (10 atoms, 48 k-points): 31 s on 4 vCPUs (Intel Xeon).", "r²SCAN single point (10 atoms, 294 k-points): 14 s on 16 vCPUs (AMD EPYC).", "r²SCAN single point with band energies (10 atoms, 180 k-points, bands at 384 k-points): 23 s on 16 vCPUs (AMD EPYC).", "Together these used 8.1 vCPU-hours."]}}